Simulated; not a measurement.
{"material": "amorphous Hf₀.₅Sr₀.₅O₁.₀₉N₀.₂₇ on 4H-SiC", "family": "amorphous insulators on GaN and silicon carbide", "design": {"channel": "4H-SiC", "host": "Sr", "guest": "Hf", "share": 0.5, "nitrogen": 0.2}, "what": "one periodic stack of amorphous Hf₀.₅Sr₀.₅O₁.₀₉N₀.₂₇ and 4H-SiC(0001), with two interfaces", "formula": "Hf21Sr21C120H24N14O54Si120", "method": "Quenched from the melt with the learned potential PET-MAD, and partly relaxed in r²SCAN with the channel's inner planes held. The barriers use this stack's line-up, HSE06 edges for the channel, and dielectric-dependent PBE0 edges for the vibrating glass. The channel is two mirrored halves, whose backs are capped with hydrogen and face each other across a gap.", "check_against_measurements": {"summary": "Barriers for holes were compared with 18 photoemission values from three groups, mostly of simple oxides on GaN. A change of insulator within one group's values was 0.63 eV off, against 1.03 eV for predicting no change, but among the metal oxides alone it was hardly better than predicting no change. Barriers for electrons failed the same check (1.6 eV off, no better than no change), and oxynitrides, the interface's own dipole and the other properties are unchecked.", "properties": {"barrier for holes": {"bar": "missed, with an error in a change of 0.63 eV, where 0.5 was allowed and predicting no change gives 1.03", "least_change_taken_as_resolved": "0.65 eV"}}, "failed": {"barrier for electrons": "an error in a change of 1.63 eV, against a bar of 0.50 and 1.60 for predicting no change"}}, "known_limit": "Against 12 measured cases on GaN and SiC, ten of this method's conduction edges were within about 0.8 eV, as often high as low. MgO's was about 3 eV too low, and that of an oxide of Al and Ti 1.5 eV too high. So a change in the barrier for electrons between insulators was no better than predicting none.", "caveats": ["By our own rule, a cell is partly crystallised if its cations' strongest Bragg peak is over half a perfect crystal's. Glassy ones have 0.15 to 0.4 of it, and some lie between.", "The hybrid's gaps of these glasses can miss those of real films by about 2 eV either way. Silica's is 9.9 eV against a measured 8.9 (Afanas'ev and Stesmans, 2000), and MgO's barriers on GaN are 2.3 eV for holes and 0.1 for electrons, against a measured 1.2 and 2.8 (Supardan and colleagues, 2019)."], "against_photoemission": "This very pair wasn't compared. In the check's Al₂Hf₂O₇ on 4H-SiC, the insulator's conduction edge over the channel's valence edge is 0.24 eV below one group's measured value, and the barrier for holes is 1.01 eV above one group's measured value. In the check's HfO₂ on 4H-SiC, the insulator's conduction edge over the channel's valence edge is 0.23 eV above one group's measured value, and the barrier for holes is 0.57 eV above one group's measured value. Nitrogen moves the valence edge, and this design may miss by another amount.", "quench_ps": 13.8, "partly_crystallised": false, "strongest_bragg_peak_of_the_cations": 0.31, "barriers_ev": {"electrons": 0.433, "holes": 0.587}, "r2scan_gap_at_one_k_point_ev": 0.736, "largest_force_left_ev_angstrom": 0.289, "structure_from_learned_potential": {"lattice_angstrom": [[9.228, 5.328, 0.0], [-9.228, 5.328, 0.0], [0.0, 0.0, 48.176]], "sites_fractional": [["Si", 0.9954, 0.5019, 0.5705], ["Si", 0.1629, 0.8335, 0.5694], ["Si", 0.9997, 0.0043, 0.5682], ["Si", 0.167, 0.3446, 0.568], ["Si", 0.3362, 0.6733, 0.57], ["Si", 0.3313, 0.1708, 0.5698], ["Si", 0.4994, 0.5022, 0.5716], ["Si", 0.6755, 0.8386, 0.5716], ["Si", 0.5054, 0.0044, 0.5715], ["Si", 0.6687, 0.3337, 0.5684], ["Si", 0.8273, 0.6635, 0.5678], ["Si", 0.8406, 0.1699, 0.567], ["C", 0.1659, 0.668, 0.5564], ["C", 0.3338, 0.0027, 0.5575], ["C", 0.1675, 0.1737, 0.5558], ["C", 0.3366, 0.5066, 0.556], ["C", 0.5046, 0.8373, 0.5572], ["C", 0.5004, 0.3345, 0.5565], ["C", 0.6643, 0.6682, 0.5563], ["C", 0.8342, 0.0017, 0.5546], ["C", 0.67, 0.1681, 0.5559], ["C", 0.8323, 0.5006, 0.5549], ["C", 0.997, 0.834, 0.5558], ["C", 0.0009, 0.34, 0.5548], ["Si", 0.1665, 0.6666, 0.5172], ["Si", 0.3339, 0.0004, 0.5176], ["Si", 0.1664, 0.1675, 0.5167], ["Si", 0.3345, 0.5017, 0.517], ["Si", 0.5011, 0.834, 0.5177], ["Si", 0.4999, 0.3337, 0.5172], ["Si", 0.6653, 0.6668, 0.5172], ["Si", 0.8332, 0.9995, 0.5163], ["Si", 0.6667, 0.1664, 0.5168], ["Si", 0.8333, 0.4999, 0.5164], ["Si", 0.9993, 0.8336, 0.5167], ["Si", 0.0003, 0.3351, 0.5163], ["C", 0.1667, 0.5, 0.5036], ["C", 0.3333, 0.8333, 0.5036], ["C", 0.1667, 1.0, 0.5036], ["C", 0.3333, 0.3333, 0.5036], ["C", 0.5, 0.6667, 0.5036], ["C", 0.5, 0.1667, 0.5036], ["C", 0.6667, 0.5, 0.5036], ["C", 0.8333, 0.8333, 0.5036], ["C", 0.6667, 1.0, 0.5036], ["C", 0.8333, 0.3333, 0.5036], ["C", 0.0, 0.6667, 0.5036], ["C", 0.0, 0.1667, 0.5036], ["Si", 0.1667, 0.5, 0.4643], ["Si", 0.3333, 0.8333, 0.4643], ["Si", 0.1667, 1.0, 0.4643], ["Si", 0.3333, 0.3333, 0.4643], ["Si", 0.5, 0.6667, 0.4643], ["Si", 0.5, 0.1667, 0.4643], ["Si", 0.6667, 0.5, 0.4643], ["Si", 0.8333, 0.8333, 0.4643], ["Si", 0.6667, 1.0, 0.4643], ["Si", 0.8333, 0.3333, 0.4643], ["Si", 0.0, 0.6667, 0.4643], ["Si", 0.0, 0.1667, 0.4643], ["C", 0.1667, 0.6667, 0.4512], ["C", 0.3333, 0.0, 0.4512], ["C", 0.1667, 0.1667, 0.4512], ["C", 0.3333, 0.5, 0.4512], ["C", 0.5, 0.8333, 0.4512], ["C", 0.5, 0.3333, 0.4512], ["C", 0.6667, 0.6667, 0.4512], ["C", 0.8333, 0.0, 0.4512], ["C", 0.6667, 0.1667, 0.4512], ["C", 0.8333, 0.5, 0.4512], ["C", 0.0, 0.8333, 0.4512], ["C", 0.0, 0.3333, 0.4512], ["Si", 0.1667, 0.6667, 0.412], ["Si", 0.3333, 0.0, 0.412], ["Si", 0.1667, 0.1667, 0.412], ["Si", 0.3333, 0.5, 0.412], ["Si", 0.5, 0.8333, 0.412], ["Si", 0.5, 0.3333, 0.412], ["Si", 0.6667, 0.6667, 0.412], ["Si", 0.8333, 0.0, 0.412], ["Si", 0.6667, 0.1667, 0.412], ["Si", 0.8333, 0.5, 0.412], ["Si", 0.0, 0.8333, 0.412], ["Si", 0.0, 0.3333, 0.412], ["C", 1.0, 0.5, 0.3991], ["C", 0.1667, 0.8333, 0.3991], ["C", 0.0, 0.0, 0.3991], ["C", 0.1667, 0.3333, 0.3991], ["C", 0.3333, 0.6667, 0.3991], ["C", 0.3333, 0.1667, 0.3991], ["C", 0.5, 0.5, 0.3991], ["C", 0.6667, 0.8333, 0.3991], ["C", 0.5, 1.0, 0.3991], ["C", 0.6667, 0.3333, 0.3991], ["C", 0.8333, 0.6667, 0.3991], ["C", 0.8333, 0.1667, 0.3991], ["Si", 1.0, 0.5, 0.3598], ["Si", 0.1667, 0.8333, 0.3598], ["Si", 0.0, 0.0, 0.3598], ["Si", 0.1667, 0.3333, 0.3598], ["Si", 0.3333, 0.6667, 0.3598], ["Si", 0.3333, 0.1667, 0.3598], ["Si", 0.5, 0.5, 0.3598], ["Si", 0.6667, 0.8333, 0.3598], ["Si", 0.5, 1.0, 0.3598], ["Si", 0.6667, 0.3333, 0.3598], ["Si", 0.8333, 0.6667, 0.3598], ["Si", 0.8333, 0.1667, 0.3598], ["C", 0.1667, 0.6667, 0.3467], ["C", 0.3333, 0.0, 0.3467], ["C", 0.1667, 0.1667, 0.3467], ["C", 0.3333, 0.5, 0.3467], ["C", 0.5, 0.8333, 0.3467], ["C", 0.5, 0.3333, 0.3467], ["C", 0.6667, 0.6667, 0.3467], ["C", 0.8333, 0.0, 0.3467], ["C", 0.6667, 0.1667, 0.3467], ["C", 0.8333, 0.5, 0.3467], ["C", 0.0, 0.8333, 0.3467], ["C", 0.0, 0.3333, 0.3467], ["H", 0.1667, 0.6667, 0.3245], ["H", 0.3333, 0.0, 0.3245], ["H", 0.1667, 0.1667, 0.3245], ["H", 0.3333, 0.5, 0.3245], ["H", 0.5, 0.8333, 0.3245], ["H", 0.5, 0.3333, 0.3245], ["H", 0.6667, 0.6667, 0.3245], ["H", 0.8333, 0.0, 0.3245], ["H", 0.6667, 0.1667, 0.3245], ["H", 0.8333, 0.5, 0.3245], ["H", 0.0, 0.8333, 0.3245], ["H", 0.0, 0.3333, 0.3245], ["Si", 0.997, 0.4929, 0.0009], ["Si", 0.1581, 0.824, 0.9979], ["Si", 0.9996, 1.0, 0.9985], ["Si", 0.1678, 0.3376, 0.9985], ["Si", 0.3269, 0.6638, 0.9997], ["Si", 0.3331, 0.17, 0.9969], ["Si", 0.4966, 0.5007, 0.0013], ["Si", 0.6717, 0.8333, 0.9989], ["Si", 0.5025, 0.9989, 0.9987], ["Si", 0.6664, 0.3338, 1.0], ["Si", 0.8303, 0.662, 0.0063], ["Si", 0.8385, 0.1651, 0.9982], ["C", 0.1621, 0.6642, 0.0134], ["C", 0.3301, 0.9975, 0.0103], ["C", 0.1674, 0.1673, 0.0116], ["C", 0.3323, 0.5015, 0.0137], ["C", 0.5005, 0.8317, 0.0117], ["C", 0.4988, 0.3323, 0.0126], ["C", 0.6644, 0.6651, 0.0143], ["C", 0.8344, 0.9987, 0.013], ["C", 0.668, 0.1667, 0.0117], ["C", 0.8314, 0.4954, 0.0143], ["C", 0.9991, 0.8325, 0.0131], ["C", 0.0001, 0.3306, 0.0136], ["Si", 0.1663, 0.6666, 0.0522], ["Si", 0.3324, 0.9995, 0.0509], ["Si", 0.1668, 0.167, 0.0512], ["Si", 0.3326, 0.5001, 0.0523], ["Si", 0.5003, 0.8333, 0.0515], ["Si", 0.4989, 0.3322, 0.052], ["Si", 0.666, 0.6668, 0.0531], ["Si", 0.8338, 0.0004, 0.0518], ["Si", 0.667, 0.1664, 0.0515], ["Si", 0.8329, 0.4986, 0.0532], ["Si", 0.0006, 0.834, 0.0525], ["Si", 0.0003, 0.3324, 0.0521], ["C", 0.1667, 0.5, 0.0652], ["C", 0.3333, 0.8333, 0.0652], ["C", 0.1667, 1.0, 0.0652], ["C", 0.3333, 0.3333, 0.0652], ["C", 0.5, 0.6667, 0.0652], ["C", 0.5, 0.1667, 0.0652], ["C", 0.6667, 0.5, 0.0652], ["C", 0.8333, 0.8333, 0.0652], ["C", 0.6667, 1.0, 0.0652], ["C", 0.8333, 0.3333, 0.0652], ["C", 0.0, 0.6667, 0.0652], ["C", 0.0, 0.1667, 0.0652], ["Si", 0.1667, 0.5, 0.1045], ["Si", 0.3333, 0.8333, 0.1045], ["Si", 0.1667, 1.0, 0.1045], ["Si", 0.3333, 0.3333, 0.1045], ["Si", 0.5, 0.6667, 0.1045], ["Si", 0.5, 0.1667, 0.1045], ["Si", 0.6667, 0.5, 0.1045], ["Si", 0.8333, 0.8333, 0.1045], ["Si", 0.6667, 1.0, 0.1045], ["Si", 0.8333, 0.3333, 0.1045], ["Si", 0.0, 0.6667, 0.1045], ["Si", 0.0, 0.1667, 0.1045], ["C", 0.1667, 0.6667, 0.1176], ["C", 0.3333, 0.0, 0.1176], ["C", 0.1667, 0.1667, 0.1176], ["C", 0.3333, 0.5, 0.1176], ["C", 0.5, 0.8333, 0.1176], ["C", 0.5, 0.3333, 0.1176], ["C", 0.6667, 0.6667, 0.1176], ["C", 0.8333, 0.0, 0.1176], ["C", 0.6667, 0.1667, 0.1176], ["C", 0.8333, 0.5, 0.1176], ["C", 0.0, 0.8333, 0.1176], ["C", 0.0, 0.3333, 0.1176], ["Si", 0.1667, 0.6667, 0.1568], ["Si", 0.3333, 0.0, 0.1568], ["Si", 0.1667, 0.1667, 0.1568], ["Si", 0.3333, 0.5, 0.1568], ["Si", 0.5, 0.8333, 0.1568], ["Si", 0.5, 0.3333, 0.1568], ["Si", 0.6667, 0.6667, 0.1568], ["Si", 0.8333, 0.0, 0.1568], ["Si", 0.6667, 0.1667, 0.1568], ["Si", 0.8333, 0.5, 0.1568], ["Si", 0.0, 0.8333, 0.1568], ["Si", 0.0, 0.3333, 0.1568], ["C", 1.0, 0.5, 0.1697], ["C", 0.1667, 0.8333, 0.1697], ["C", 0.0, 0.0, 0.1697], ["C", 0.1667, 0.3333, 0.1697], ["C", 0.3333, 0.6667, 0.1697], ["C", 0.3333, 0.1667, 0.1697], ["C", 0.5, 0.5, 0.1697], ["C", 0.6667, 0.8333, 0.1697], ["C", 0.5, 1.0, 0.1697], ["C", 0.6667, 0.3333, 0.1697], ["C", 0.8333, 0.6667, 0.1697], ["C", 0.8333, 0.1667, 0.1697], ["Si", 1.0, 0.5, 0.2091], ["Si", 0.1667, 0.8333, 0.2091], ["Si", 0.0, 0.0, 0.2091], ["Si", 0.1667, 0.3333, 0.2091], ["Si", 0.3333, 0.6667, 0.2091], ["Si", 0.3333, 0.1667, 0.2091], ["Si", 0.5, 0.5, 0.2091], ["Si", 0.6667, 0.8333, 0.2091], ["Si", 0.5, 1.0, 0.2091], ["Si", 0.6667, 0.3333, 0.2091], ["Si", 0.8333, 0.6667, 0.2091], ["Si", 0.8333, 0.1667, 0.2091], ["C", 0.1667, 0.6667, 0.2221], ["C", 0.3333, 0.0, 0.2221], ["C", 0.1667, 0.1667, 0.2221], ["C", 0.3333, 0.5, 0.2221], ["C", 0.5, 0.8333, 0.2221], ["C", 0.5, 0.3333, 0.2221], ["C", 0.6667, 0.6667, 0.2221], ["C", 0.8333, 0.0, 0.2221], ["C", 0.6667, 0.1667, 0.2221], ["C", 0.8333, 0.5, 0.2221], ["C", 0.0, 0.8333, 0.2221], ["C", 0.0, 0.3333, 0.2221], ["H", 0.1667, 0.6667, 0.2444], ["H", 0.3333, 0.0, 0.2444], ["H", 0.1667, 0.1667, 0.2444], ["H", 0.3333, 0.5, 0.2444], ["H", 0.5, 0.8333, 0.2444], ["H", 0.5, 0.3333, 0.2444], ["H", 0.6667, 0.6667, 0.2444], ["H", 0.8333, 0.0, 0.2444], ["H", 0.6667, 0.1667, 0.2444], ["H", 0.8333, 0.5, 0.2444], ["H", 0.0, 0.8333, 0.2444], ["H", 0.0, 0.3333, 0.2444], ["Hf", 0.3625, 0.3831, 0.7421], ["O", 0.8122, 0.6407, 0.6015], ["O", 0.0112, 0.3091, 0.8346], ["O", 0.1421, 0.8256, 0.6027], ["O", 0.5753, 0.2799, 0.9091], ["Hf", 0.6406, 0.4561, 0.6309], ["Hf", 0.1022, 0.2133, 0.8578], ["N", 0.1436, 0.811, 0.9613], ["O", 0.9598, 0.5292, 0.9115], ["O", 0.4118, 0.025, 0.7979], ["O", 0.9656, 0.6579, 0.8489], ["O", 0.2887, 0.2623, 0.8823], ["Sr", 0.1218, 0.5687, 0.8653], ["O", 0.3048, 0.6572, 0.9663], ["O", 0.7897, 0.0847, 0.7533], ["Sr", 0.8549, 0.7511, 0.9462], ["Sr", 0.8762, 0.7304, 0.7435], ["O", 0.3194, 0.4973, 0.7692], ["O", 0.4089, 0.0176, 0.8548], ["O", 0.3954, 0.8229, 0.7268], ["O", 0.9735, 0.1798, 0.8907], ["O", 0.3923, 0.2378, 0.7594], ["Sr", 0.7767, 0.2353, 0.9278], ["Sr", 0.1014, 0.9967, 0.6882], ["N", 0.5711, 0.3146, 0.8478], ["Hf", 0.9205, 0.0393, 0.6281], ["O", 0.4577, 0.368, 0.6558], ["Sr", 0.4162, 0.0348, 0.7483], ["O", 0.416, 0.7271, 0.8586], ["O", 0.984, 0.3899, 0.6555], ["O", 0.8815, 0.5016, 0.7455], ["Hf", 0.1253, 0.6285, 0.9399], ["Sr", 0.4126, 0.805, 0.8125], ["Hf", 0.1606, 0.5589, 0.6297], ["O", 0.9894, 0.9033, 0.6424], ["Hf", 0.0005, 0.1535, 0.7396], ["O", 0.2728, 0.3504, 0.8284], ["Sr", 0.5076, 0.6063, 0.6772], ["O", 0.3345, 0.0079, 0.906], ["O", 0.465, 0.8152, 0.6667], ["Hf", 0.534, 0.3754, 0.9423], ["N", 0.5197, 0.0143, 0.6065], ["Hf", 0.2827, 0.7902, 0.6925], ["N", 0.2782, 0.7133, 0.9099], ["O", 0.0984, 0.764, 0.7131], ["Hf", 0.429, 0.1885, 0.8781], ["O", 0.6854, 0.8188, 0.966], ["O", 0.5332, 0.5004, 0.7189], ["Hf", 0.3302, 0.9888, 0.9463], ["Hf", 0.9608, 0.7124, 0.6319], ["Hf", 0.1127, 0.3426, 0.6831], ["N", 0.4926, 0.486, 0.6064], ["Hf", 0.9146, 0.7976, 0.8331], ["O", 0.7277, 0.7222, 0.852], ["Sr", 0.5124, 0.2703, 0.694], ["O", 0.8982, 0.7446, 0.7938], ["N", 0.1016, 0.1901, 0.6526], ["O", 0.675, 0.3556, 0.9655], ["O", 0.1772, 0.3538, 0.9657], ["Hf", 0.4145, 0.8753, 0.8852], ["O", 0.717, 0.2625, 0.7905], ["Hf", 0.5825, 0.9047, 0.6303], ["Sr", 0.8615, 0.1029, 0.8018], ["Sr", 0.2561, 0.137, 0.8028], ["O", 0.8493, 0.1623, 0.9653], ["Sr", 0.6874, 0.0228, 0.7019], ["O", 0.6806, 0.332, 0.6026], ["Sr", 0.7662, 0.5142, 0.882], ["N", 0.9821, 0.4942, 0.6061], ["O", 0.9814, 0.4842, 0.9677], ["O", 0.1691, 0.3664, 0.6016], ["Sr", 0.9177, 0.5125, 0.6913], ["O", 0.9351, 0.2718, 0.7119], ["N", 0.1756, 0.5987, 0.8084], ["O", 0.1878, 0.5566, 0.6981], ["O", 0.5027, 1.0, 0.9643], ["N", 0.791, 0.6012, 0.6577], ["Sr", 0.758, 0.9588, 0.8694], ["O", 0.9246, 0.9606, 0.7225], ["Sr", 0.4757, 0.5229, 0.8547], ["O", 0.3376, 0.0038, 0.6853], ["Sr", 0.1024, 0.1806, 0.9335], ["O", 1.0, 0.986, 0.9652], ["Hf", 0.7997, 0.2867, 0.7514], ["O", 0.5022, 0.5082, 0.9676], ["N", 0.7656, 0.0652, 0.6498], ["Sr", 0.1644, 0.5954, 0.747], ["O", 0.0859, 0.1586, 0.7762], ["O", 0.1366, 0.7073, 0.6531], ["N", 0.3488, 0.1805, 0.9601], ["O", 0.6555, 0.0282, 0.8315], ["Hf", 0.2945, 0.33, 0.6289], ["Hf", 0.574, 0.1543, 0.8226], ["O", 0.8697, 0.1749, 0.6005], ["Sr", 0.912, 0.5179, 0.8031], ["N", 0.0143, 0.0184, 0.8397], ["Hf", 0.808, 0.2719, 0.6315], ["O", 0.6753, 0.3007, 0.6559], ["O", 0.5992, 0.9538, 0.904], ["N", 0.195, 0.2677, 0.7149], ["O", 0.3325, 0.6804, 0.6043], ["N", 0.7111, 0.861, 0.6065], ["O", 0.6258, 0.5594, 0.9178], ["Hf", 0.1643, 0.4142, 0.8004], ["O", 0.0009, 0.3516, 0.7712], ["Sr", 0.3204, 0.0006, 0.6334], ["Sr", 0.4935, 0.7029, 0.9345], ["O", 0.6361, 0.1959, 0.7247], ["O", 0.2752, 0.4835, 0.653], ["O", 0.3117, 0.1754, 0.6037]]}, "structure_after_r2scan": {"lattice_angstrom": [[9.228, 5.328, 0.0], [-9.228, 5.328, 0.0], [0.0, 0.0, 48.176]], "sites_fractional": [["Si", 0.9954, 0.5008, 0.5706], ["Si", 0.165, 0.8323, 0.5692], ["Si", 0.0003, 0.0004, 0.5608], ["Si", 0.1667, 0.3451, 0.5682], ["Si", 0.3356, 0.6716, 0.5701], ["Si", 0.332, 0.1689, 0.5699], ["Si", 0.4985, 0.5003, 0.5716], ["Si", 0.674, 0.8353, 0.5716], ["Si", 0.5055, 0.0032, 0.5715], ["Si", 0.6687, 0.3325, 0.5682], ["Si", 0.8247, 0.6596, 0.5677], ["Si", 0.8417, 0.1704, 0.5674], ["C", 0.166, 0.667, 0.5565], ["C", 0.3338, 0.0016, 0.5575], ["C", 0.1668, 0.1721, 0.5562], ["C", 0.336, 0.5051, 0.556], ["C", 0.5043, 0.8359, 0.5574], ["C", 0.4998, 0.3328, 0.5566], ["C", 0.6639, 0.6668, 0.5563], ["C", 0.8341, 0.0009, 0.5548], ["C", 0.6707, 0.167, 0.5561], ["C", 0.8322, 0.4994, 0.5549], ["C", 0.9969, 0.8306, 0.5557], ["C", 0.0007, 0.3387, 0.5549], ["Si", 0.1668, 0.6662, 0.5173], ["Si", 0.3346, 0.0003, 0.5176], ["Si", 0.1672, 0.1683, 0.5159], ["Si", 0.3344, 0.5019, 0.5171], ["Si", 0.5006, 0.8331, 0.5177], ["Si", 0.5003, 0.3333, 0.5173], ["Si", 0.6646, 0.6659, 0.5172], ["Si", 0.8324, 0.9996, 0.5155], ["Si", 0.6671, 0.1666, 0.5169], ["Si", 0.833, 0.4993, 0.5165], ["Si", 0.9991, 0.8319, 0.5158], ["Si", 0.0003, 0.3356, 0.5164], ["C", 0.1667, 0.5, 0.5036], ["C", 0.3333, 0.8333, 0.5036], ["C", 0.1667, 1.0, 0.5036], ["C", 0.3333, 0.3333, 0.5036], ["C", 0.5, 0.6667, 0.5036], ["C", 0.5, 0.1667, 0.5036], ["C", 0.6667, 0.5, 0.5036], ["C", 0.8333, 0.8333, 0.5036], ["C", 0.6667, 1.0, 0.5036], ["C", 0.8333, 0.3333, 0.5036], ["C", 0.0, 0.6667, 0.5036], ["C", 0.0, 0.1667, 0.5036], ["Si", 0.1667, 0.5, 0.4643], ["Si", 0.3333, 0.8333, 0.4643], ["Si", 0.1667, 1.0, 0.4643], ["Si", 0.3333, 0.3333, 0.4643], ["Si", 0.5, 0.6667, 0.4643], ["Si", 0.5, 0.1667, 0.4643], ["Si", 0.6667, 0.5, 0.4643], ["Si", 0.8333, 0.8333, 0.4643], ["Si", 0.6667, 1.0, 0.4643], ["Si", 0.8333, 0.3333, 0.4643], ["Si", 0.0, 0.6667, 0.4643], ["Si", 0.0, 0.1667, 0.4643], ["C", 0.1667, 0.6667, 0.4512], ["C", 0.3333, 0.0, 0.4512], ["C", 0.1667, 0.1667, 0.4512], ["C", 0.3333, 0.5, 0.4512], ["C", 0.5, 0.8333, 0.4512], ["C", 0.5, 0.3333, 0.4512], ["C", 0.6667, 0.6667, 0.4512], ["C", 0.8333, 0.0, 0.4512], ["C", 0.6667, 0.1667, 0.4512], ["C", 0.8333, 0.5, 0.4512], ["C", 0.0, 0.8333, 0.4512], ["C", 0.0, 0.3333, 0.4512], ["Si", 0.1667, 0.6667, 0.412], ["Si", 0.3333, 0.0, 0.412], ["Si", 0.1667, 0.1667, 0.412], ["Si", 0.3333, 0.5, 0.412], ["Si", 0.5, 0.8333, 0.412], ["Si", 0.5, 0.3333, 0.412], ["Si", 0.6667, 0.6667, 0.412], ["Si", 0.8333, 0.0, 0.412], ["Si", 0.6667, 0.1667, 0.412], ["Si", 0.8333, 0.5, 0.412], ["Si", 0.0, 0.8333, 0.412], ["Si", 0.0, 0.3333, 0.412], ["C", 1.0, 0.5, 0.3991], ["C", 0.1667, 0.8333, 0.3991], ["C", 0.0, 0.0, 0.3991], ["C", 0.1667, 0.3333, 0.3991], ["C", 0.3333, 0.6667, 0.3991], ["C", 0.3333, 0.1667, 0.3991], ["C", 0.5, 0.5, 0.3991], ["C", 0.6667, 0.8333, 0.3991], ["C", 0.5, 1.0, 0.3991], ["C", 0.6667, 0.3333, 0.3991], ["C", 0.8333, 0.6667, 0.3991], ["C", 0.8333, 0.1667, 0.3991], ["Si", 1.0, 0.5, 0.3598], ["Si", 0.1667, 0.8333, 0.3598], ["Si", 0.0, 0.0, 0.3598], ["Si", 0.1667, 0.3333, 0.3598], ["Si", 0.3333, 0.6667, 0.3598], ["Si", 0.3333, 0.1667, 0.3598], ["Si", 0.5, 0.5, 0.3598], ["Si", 0.6667, 0.8333, 0.3598], ["Si", 0.5, 1.0, 0.3598], ["Si", 0.6667, 0.3333, 0.3598], ["Si", 0.8333, 0.6667, 0.3598], ["Si", 0.8333, 0.1667, 0.3598], ["C", 0.1667, 0.6667, 0.3467], ["C", 0.3333, 0.0, 0.3467], ["C", 0.1667, 0.1667, 0.3467], ["C", 0.3333, 0.5, 0.3467], ["C", 0.5, 0.8333, 0.3467], ["C", 0.5, 0.3333, 0.3467], ["C", 0.6667, 0.6667, 0.3467], ["C", 0.8333, 0.0, 0.3467], ["C", 0.6667, 0.1667, 0.3467], ["C", 0.8333, 0.5, 0.3467], ["C", 0.0, 0.8333, 0.3467], ["C", 0.0, 0.3333, 0.3467], ["H", 0.1667, 0.6667, 0.3245], ["H", 0.3333, 0.0, 0.3245], ["H", 0.1667, 0.1667, 0.3245], ["H", 0.3333, 0.5, 0.3245], ["H", 0.5, 0.8333, 0.3245], ["H", 0.5, 0.3333, 0.3245], ["H", 0.6667, 0.6667, 0.3245], ["H", 0.8333, 0.0, 0.3245], ["H", 0.6667, 0.1667, 0.3245], ["H", 0.8333, 0.5, 0.3245], ["H", 0.0, 0.8333, 0.3245], ["H", 0.0, 0.3333, 0.3245], ["Si", 0.0005, 0.4928, 0.0008], ["Si", 0.1627, 0.8264, 0.9983], ["Si", 0.9978, 0.9992, 0.9985], ["Si", 0.1693, 0.3377, 0.9985], ["Si", 0.3282, 0.6648, 0.9996], ["Si", 0.3317, 0.1693, 0.9975], ["Si", 0.4982, 0.4994, 0.0014], ["Si", 0.6714, 0.8328, 0.9984], ["Si", 0.5044, 0.9996, 0.999], ["Si", 0.6649, 0.3341, 0.0002], ["Si", 0.8324, 0.6635, 0.0102], ["Si", 0.8395, 0.1646, 0.9983], ["C", 0.1629, 0.6643, 0.0135], ["C", 0.3322, 0.9986, 0.0108], ["C", 0.1659, 0.1662, 0.0116], ["C", 0.3344, 0.5022, 0.0134], ["C", 0.5016, 0.8319, 0.0117], ["C", 0.4982, 0.3317, 0.013], ["C", 0.6659, 0.6651, 0.0142], ["C", 0.8335, 0.9977, 0.0129], ["C", 0.6697, 0.1682, 0.0116], ["C", 0.8333, 0.4963, 0.0137], ["C", 0.0003, 0.8326, 0.0128], ["C", 0.0012, 0.3305, 0.0136], ["Si", 0.1666, 0.6663, 0.0522], ["Si", 0.3331, 0.9997, 0.0511], ["Si", 0.1663, 0.1671, 0.0512], ["Si", 0.3327, 0.5, 0.0521], ["Si", 0.5007, 0.8335, 0.0514], ["Si", 0.4983, 0.3316, 0.0521], ["Si", 0.6656, 0.6668, 0.0535], ["Si", 0.8334, 0.0004, 0.0517], ["Si", 0.667, 0.1665, 0.0515], ["Si", 0.8332, 0.4982, 0.0535], ["Si", 0.0011, 0.8344, 0.053], ["Si", 0.0009, 0.3325, 0.052], ["C", 0.1667, 0.5, 0.0652], ["C", 0.3333, 0.8333, 0.0652], ["C", 0.1667, 1.0, 0.0652], ["C", 0.3333, 0.3333, 0.0652], ["C", 0.5, 0.6667, 0.0652], ["C", 0.5, 0.1667, 0.0652], ["C", 0.6667, 0.5, 0.0652], ["C", 0.8333, 0.8333, 0.0652], ["C", 0.6667, 1.0, 0.0652], ["C", 0.8333, 0.3333, 0.0652], ["C", 0.0, 0.6667, 0.0652], ["C", 0.0, 0.1667, 0.0652], ["Si", 0.1667, 0.5, 0.1045], ["Si", 0.3333, 0.8333, 0.1045], ["Si", 0.1667, 1.0, 0.1045], ["Si", 0.3333, 0.3333, 0.1045], ["Si", 0.5, 0.6667, 0.1045], ["Si", 0.5, 0.1667, 0.1045], ["Si", 0.6667, 0.5, 0.1045], ["Si", 0.8333, 0.8333, 0.1045], ["Si", 0.6667, 1.0, 0.1045], ["Si", 0.8333, 0.3333, 0.1045], ["Si", 0.0, 0.6667, 0.1045], ["Si", 0.0, 0.1667, 0.1045], ["C", 0.1667, 0.6667, 0.1176], ["C", 0.3333, 0.0, 0.1176], ["C", 0.1667, 0.1667, 0.1176], ["C", 0.3333, 0.5, 0.1176], ["C", 0.5, 0.8333, 0.1176], ["C", 0.5, 0.3333, 0.1176], ["C", 0.6667, 0.6667, 0.1176], ["C", 0.8333, 0.0, 0.1176], ["C", 0.6667, 0.1667, 0.1176], ["C", 0.8333, 0.5, 0.1176], ["C", 0.0, 0.8333, 0.1176], ["C", 0.0, 0.3333, 0.1176], ["Si", 0.1667, 0.6667, 0.1568], ["Si", 0.3333, 0.0, 0.1568], ["Si", 0.1667, 0.1667, 0.1568], ["Si", 0.3333, 0.5, 0.1568], ["Si", 0.5, 0.8333, 0.1568], ["Si", 0.5, 0.3333, 0.1568], ["Si", 0.6667, 0.6667, 0.1568], ["Si", 0.8333, 0.0, 0.1568], ["Si", 0.6667, 0.1667, 0.1568], ["Si", 0.8333, 0.5, 0.1568], ["Si", 0.0, 0.8333, 0.1568], ["Si", 0.0, 0.3333, 0.1568], ["C", 1.0, 0.5, 0.1697], ["C", 0.1667, 0.8333, 0.1697], ["C", 0.0, 0.0, 0.1697], ["C", 0.1667, 0.3333, 0.1697], ["C", 0.3333, 0.6667, 0.1697], ["C", 0.3333, 0.1667, 0.1697], ["C", 0.5, 0.5, 0.1697], ["C", 0.6667, 0.8333, 0.1697], ["C", 0.5, 1.0, 0.1697], ["C", 0.6667, 0.3333, 0.1697], ["C", 0.8333, 0.6667, 0.1697], ["C", 0.8333, 0.1667, 0.1697], ["Si", 1.0, 0.5, 0.2091], ["Si", 0.1667, 0.8333, 0.2091], ["Si", 0.0, 0.0, 0.2091], ["Si", 0.1667, 0.3333, 0.2091], ["Si", 0.3333, 0.6667, 0.2091], ["Si", 0.3333, 0.1667, 0.2091], ["Si", 0.5, 0.5, 0.2091], ["Si", 0.6667, 0.8333, 0.2091], ["Si", 0.5, 1.0, 0.2091], ["Si", 0.6667, 0.3333, 0.2091], ["Si", 0.8333, 0.6667, 0.2091], ["Si", 0.8333, 0.1667, 0.2091], ["C", 0.1667, 0.6667, 0.2221], ["C", 0.3333, 0.0, 0.2221], ["C", 0.1667, 0.1667, 0.2221], ["C", 0.3333, 0.5, 0.2221], ["C", 0.5, 0.8333, 0.2221], ["C", 0.5, 0.3333, 0.2221], ["C", 0.6667, 0.6667, 0.2221], ["C", 0.8333, 0.0, 0.2221], ["C", 0.6667, 0.1667, 0.2221], ["C", 0.8333, 0.5, 0.2221], ["C", 0.0, 0.8333, 0.2221], ["C", 0.0, 0.3333, 0.2221], ["H", 0.1667, 0.6667, 0.2444], ["H", 0.3333, 0.0, 0.2444], ["H", 0.1667, 0.1667, 0.2444], ["H", 0.3333, 0.5, 0.2444], ["H", 0.5, 0.8333, 0.2444], ["H", 0.5, 0.3333, 0.2444], ["H", 0.6667, 0.6667, 0.2444], ["H", 0.8333, 0.0, 0.2444], ["H", 0.6667, 0.1667, 0.2444], ["H", 0.8333, 0.5, 0.2444], ["H", 0.0, 0.8333, 0.2444], ["H", 0.0, 0.3333, 0.2444], ["Hf", 0.3603, 0.3786, 0.7416], ["O", 0.8111, 0.6382, 0.6013], ["O", 0.0059, 0.2913, 0.8334], ["O", 0.1412, 0.8248, 0.6023], ["O", 0.5703, 0.2573, 0.9116], ["Hf", 0.6406, 0.4556, 0.6306], ["Hf", 0.1051, 0.2042, 0.8577], ["N", 0.1518, 0.8201, 0.962], ["O", 0.9314, 0.5684, 0.9191], ["O", 0.4043, 0.0135, 0.7981], ["O", 0.9547, 0.6417, 0.8494], ["O", 0.2882, 0.2374, 0.8817], ["Sr", 0.1081, 0.5416, 0.86], ["O", 0.303, 0.6624, 0.9664], ["O", 0.7796, 0.0659, 0.7524], ["Sr", 0.8545, 0.7429, 0.9457], ["Sr", 0.9159, 0.7728, 0.7476], ["O", 0.3188, 0.4892, 0.7702], ["O", 0.4116, 0.9975, 0.8555], ["O", 0.3944, 0.8192, 0.7268], ["O", 0.9787, 0.1867, 0.8903], ["O", 0.385, 0.2326, 0.7597], ["Sr", 0.8028, 0.2841, 0.9334], ["Sr", 0.0987, 0.9936, 0.6865], ["N", 0.5776, 0.2952, 0.849], ["Hf", 0.9131, 0.0433, 0.6303], ["O", 0.4574, 0.3639, 0.6554], ["Sr", 0.4209, 0.0345, 0.7484], ["O", 0.3828, 0.6964, 0.8549], ["O", 0.9818, 0.3896, 0.656], ["O", 0.8934, 0.4937, 0.7491], ["Hf", 0.1221, 0.6354, 0.94], ["Sr", 0.4032, 0.786, 0.8097], ["Hf", 0.1594, 0.5556, 0.6304], ["O", 0.9889, 0.9052, 0.6402], ["Hf", 0.992, 0.1311, 0.7387], ["O", 0.2706, 0.346, 0.829], ["Sr", 0.5175, 0.6056, 0.6764], ["O", 0.3262, 0.9787, 0.9065], ["O", 0.4594, 0.8091, 0.6665], ["Hf", 0.5207, 0.3641, 0.9415], ["N", 0.5172, 0.0114, 0.6067], ["Hf", 0.2812, 0.7871, 0.6926], ["N", 0.2476, 0.6593, 0.9072], ["O", 0.1002, 0.7669, 0.7146], ["Hf", 0.4324, 0.1676, 0.8784], ["O", 0.6825, 0.8101, 0.9657], ["O", 0.5252, 0.4873, 0.7172], ["Hf", 0.3361, 0.9949, 0.9466], ["Hf", 0.9597, 0.7123, 0.6317], ["Hf", 0.109, 0.341, 0.684], ["N", 0.4902, 0.484, 0.6066], ["Hf", 0.9042, 0.7849, 0.8356], ["O", 0.726, 0.7161, 0.8575], ["Sr", 0.5114, 0.2631, 0.6934], ["O", 0.8644, 0.7259, 0.7972], ["N", 0.0987, 0.19, 0.6528], ["O", 0.6719, 0.3596, 0.9659], ["O", 0.1817, 0.3543, 0.9657], ["Hf", 0.3883, 0.8342, 0.8845], ["O", 0.7158, 0.2442, 0.79], ["Hf", 0.5742, 0.8963, 0.6297], ["Sr", 0.858, 0.0753, 0.8004], ["Sr", 0.2457, 0.122, 0.8013], ["O", 0.853, 0.1605, 0.9654], ["Sr", 0.6817, 0.0057, 0.7024], ["O", 0.6801, 0.3303, 0.6024], ["Sr", 0.7547, 0.5076, 0.8819], ["N", 0.9815, 0.492, 0.6063], ["O", 0.9865, 0.4801, 0.9673], ["O", 0.1689, 0.3662, 0.6018], ["Sr", 0.9144, 0.5146, 0.6924], ["O", 0.9309, 0.2678, 0.7125], ["N", 0.1525, 0.5838, 0.8054], ["O", 0.1804, 0.5544, 0.6981], ["O", 0.5055, 0.0028, 0.9648], ["N", 0.7894, 0.6025, 0.6575], ["Sr", 0.7564, 0.9641, 0.8703], ["O", 0.9011, 0.9506, 0.7162], ["Sr", 0.4657, 0.515, 0.8598], ["O", 0.3364, 0.0001, 0.685], ["Sr", 0.0908, 0.1755, 0.9344], ["O", 0.9948, 0.9777, 0.9653], ["Hf", 0.8057, 0.2741, 0.7502], ["O", 0.5115, 0.5069, 0.9678], ["N", 0.7566, 0.0606, 0.6504], ["Sr", 0.1644, 0.5899, 0.7472], ["O", 0.044, 0.0494, 0.7706], ["O", 0.1354, 0.7076, 0.6532], ["N", 0.3431, 0.1791, 0.9607], ["O", 0.6497, 0.0042, 0.8294], ["Hf", 0.2943, 0.33, 0.6292], ["Hf", 0.5732, 0.1362, 0.8221], ["O", 0.8744, 0.1729, 0.6009], ["Sr", 0.8826, 0.5043, 0.802], ["N", 0.0112, 0.008, 0.8407], ["Hf", 0.8079, 0.2749, 0.6312], ["O", 0.6761, 0.3017, 0.6556], ["O", 0.5684, 0.8901, 0.9024], ["N", 0.188, 0.2586, 0.7155], ["O", 0.3319, 0.6791, 0.6046], ["N", 0.7128, 0.8628, 0.6063], ["O", 0.5786, 0.5259, 0.9135], ["Hf", 0.1575, 0.4065, 0.8005], ["O", 0.0087, 0.3055, 0.7698], ["Sr", 0.3179, 0.999, 0.6332], ["Sr", 0.4808, 0.6808, 0.9349], ["O", 0.6393, 0.1952, 0.7248], ["O", 0.2749, 0.4808, 0.6538], ["O", 0.3062, 0.1718, 0.6035]]}, "definitions": "The barrier for holes is the channel's valence edge less the insulator's, and that for electrons is the insulator's conduction edge less the channel's. By our own rule, the glass's valence edge passes over one filled level for every 20 anions, which in oxides usually puts it 0.2 to 0.7 eV under the highest, and with nitrogen can put it further. Its conduction edge passes over up to as many empty levels that are spread over fewer than ten atoms.", "run_times": ["r²SCAN and HSE06 on the channel's crystal (8 atoms): 8 s on 16 vCPUs (Intel Xeon).", "melt, quench and vibrations of the glass with PET-MAD, 6 runs (104 atoms): 900 to 2,982 s each on 4 vCPUs (AMD EPYC, Intel Xeon).", "r²SCAN relaxation of the glass in the DFT code, 6 runs (104 atoms): 321 to 3,082 s each on 16 vCPUs (AMD EPYC, Intel Xeon).", "levels of the glass in the DFT code, once with HSE06 and twice with dielectric-dependent PBE0, 6 runs (104 atoms): 497 to 1,099 s each on 16 vCPUs (AMD EPYC, Intel Xeon).", "melt and quench of the insulator on the channel with PET-MAD, 10 runs (278 atoms): 1,179 to 1,968 s each on 16 vCPUs (AMD EPYC).", "r²SCAN relaxation of the stack in the DFT code, 10 runs (374 atoms): 199 to 702 s each on 16 vCPUs (AMD EPYC, Intel Xeon)."]}